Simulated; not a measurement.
{"material": "amorphous Ge₄₆Se₄₉Te₅", "nominal_atomic_percent": {"Ge": 46.0, "Se": 49.0, "Te": 5.0}, "how_its_cells_were_made": "A learned potential (a NEP) cooled 6 melts of about 100 atoms (starting temperature 1200 K) at 0.7 K/ps, under 0.3 GPa, and another, PET-MAD, annealed them. VASP, in r²SCAN+rVV10 without spin, then relaxed each glass's atoms and volume at 0 K. The melts were cooled under a load, which was chosen to bring six trial glasses near their measured densities. So fast a quench leaves more disorder than a real glass has, and the composition may really crystallise or unmix.", "cell": "Number 6 of 6. One cell's values scatter about the glass's.", "atoms_in_the_cell": {"Ge": 46, "Se": 49, "Te": 5}, "structure": {"method": "A learned potential's quench, last relaxed in r²SCAN+rVV10 by our DFT code.", "cubic_cell_side_angstrom": 13.961, "positions_angstrom": {"Ge": [[7.72, 1.8, 6.55], [2.35, 9.39, 7.43], [3.07, 10.96, 3.92], [5.49, 8.26, 11.44], [9.49, 6.17, 12.14], [5.11, 0.03, 5.41], [8.71, 7.97, 5.16], [4.29, 11.56, 10.03], [9.07, 12.76, 11.95], [12.78, 12.4, 12.25], [5.77, 11.71, 2.11], [12.08, 0.83, 12.33], [4.94, 4.25, 5.44], [8.7, 5.54, 7.79], [8.87, 2.71, 11.08], [2.39, 6.15, 5.27], [12.63, 7.6, 1.91], [13.11, 3.15, 12.22], [10.56, 9.55, 4.78], [11.76, 6.38, 6.04], [6.73, 10.32, 12.11], [13.71, 5.55, 2.94], [8.32, 10.83, 1.89], [3.62, 5.9, 13.25], [13.72, 13.12, 6.78], [2.22, 13.33, 3.8], [12.59, 7.55, 9.27], [4.94, 0.16, 9.38], [2.29, 7.11, 10.34], [1.75, 11.83, 10.02], [0.76, 3.13, 0.37], [13.13, 8.31, 12.81], [10.99, 9.61, 12.23], [6.4, 4.89, 1.72], [5.64, 6.72, 9.37], [5.28, 7.18, 2.78], [8.81, 2.39, 13.71], [0.12, 0.87, 3.37], [2.33, 13.21, 0.0], [10.72, 12.05, 4.89], [6.96, 13.85, 12.57], [8.29, 1.35, 3.98], [11.16, 1.34, 6.42], [1.87, 1.49, 10.33], [9.85, 12.52, 0.39], [3.18, 3.33, 2.14]], "Se": [[12.38, 8.69, 6.04], [0.14, 6.5, 11.27], [0.53, 10.31, 8.64], [8.28, 9.51, 13.73], [11.81, 6.53, 13.89], [11.72, 11.23, 10.5], [0.35, 0.67, 0.77], [6.32, 3.66, 7.28], [3.86, 5.31, 10.69], [3.15, 8.97, 11.57], [3.52, 2.01, 8.72], [4.48, 10.15, 8.02], [4.75, 3.78, 0.19], [6.31, 1.49, 10.95], [8.6, 12.82, 4.15], [7.68, 5.45, 10.15], [12.89, 3.6, 1.92], [4.99, 6.64, 5.33], [10.43, 7.87, 10.51], [9.89, 5.92, 4.65], [7.4, 8.43, 3.21], [0.39, 3.31, 10.16], [8.09, 7.99, 7.42], [0.49, 8.73, 0.85], [6.59, 13.76, 7.57], [3.07, 0.98, 12.3], [8.74, 4.29, 1.22], [10.97, 12.94, 7.12], [13.52, 5.01, 5.26], [12.05, 11.53, 0.38], [2.04, 7.04, 7.94], [5.74, 7.12, 13.53], [2.74, 13.68, 6.12], [2.7, 3.71, 5.76], [11.04, 4.18, 11.3], [10.8, 0.96, 0.48], [0.37, 13.74, 9.58], [5.53, 3.17, 3.41], [10.65, 1.94, 4.22], [8.04, 11.27, 10.36], [10.24, 0.55, 10.7], [0.99, 11.4, 12.31], [11.55, 5.48, 8.22], [1.88, 9.24, 5.08], [5.38, 12.11, 13.06], [7.11, 1.0, 0.7], [10.9, 9.22, 2.43], [13.45, 1.66, 6.65], [9.63, 2.43, 7.9]], "Te": [[3.84, 9.91, 1.65], [2.37, 6.01, 2.42], [4.26, 0.09, 2.21], [5.51, 11.34, 4.83], [13.16, 12.3, 3.88]]}}, "density": {"method": "The volume that VASP's r²SCAN+rVV10 gave after the learned potential's quench.", "known_error": "It was about 4% under the measured density in 32 chalcogenide glasses and films.", "g_per_cm3": 4.79}, "thermal_conductivity": {"method": "Calculated by the harmonic theory of Allen and Feldman, in r²SCAN+rVV10 without spin, by our plane-wave PAW DFT code. That relaxed the cell's atoms again at its volume, to 0.003 eV/Å, and found its force constants by perturbation theory, at 300 eV and Γ. They were interpolated to 4×4×4 wavevectors, with the long-ranged forces of the Born charges. A mode's diffusivity sums its couplings to the others by the heat flux, and we gave that sum's delta function a Gaussian's standard deviation of 0.4 meV, which is four spacings of the lower half of the modes. The modes have Bose–Einstein statistics, and the structure is frozen at every temperature. Anharmonicity, the long free paths of sound waves, any electrons' heat and a film's interfaces are left out.", "known_error": "It usually reads low, and it failed its check on changes. For about 35 chalcogenide glasses and films at room temperature, it gave a median of about 0.75 of the measured value, and 0.6 to 1.15 for eight in ten. Most bulk selenides read about 0.7, as did Ge₂Sb₂Te₅, the best-measured film, while one laboratory's films and two Te-rich glasses mostly read high. It followed the changes among bulk Ge–Ga–Se glasses, but among like tellurides it did worse than assuming none. Other temperatures are unchecked, and many such glasses soften or crystallise below 600 K.", "at_300_k_w_per_m_k": 0.191, "along_x_y_and_z_at_300_k_w_per_m_k": [0.207, 0.183, 0.182], "by_temperature_w_per_m_k": {"100 K": 0.169, "150 K": 0.181, "200 K": 0.186, "250 K": 0.189, "300 K": 0.191, "400 K": 0.192, "500 K": 0.193, "600 K": 0.193}}, "dielectric_response": {"method": "Perturbation theory in r²SCAN+rVV10 by our DFT code, on one shifted k-point, with the ions' part from the harmonic modes at Γ. One soft mode can dominate that part in a cell.", "known_error": "These weren't checked against measurements, and defect levels in a quenched cell's gap can inflate them. In 99 chalcogenide cells the electronic constant was a median 6% above that of a method in VASP, and the static one 9%. In this cell, the program warned that the k-points may be too few for this response.", "electronic_dielectric_constant": 11.8, "static_dielectric_constant": 20.9, "mean_born_charges_e": {"Ge": 2.19, "Se": -1.89, "Te": -1.69}}, "run_times": ["r²SCAN+rVV10 relaxation, perturbation theory with a field and Allen–Feldman sums in our DFT code (100 atoms): 1,021 s on 16 vCPUs (AMD EPYC)."]}